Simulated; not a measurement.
{"formula": "Pt5InGa", "space_group": "P4/mmm", "property": "optical response and colour of a metal", "method": {"name": "r²SCAN", "program": "dft", "known_error": "In our tests on 21 metals, its reflectance near 633 nm missed the measured one by 4 percentage points in the median, but by 19 to 28 in copper, TiN and AuAl₂, and in an earlier test by 38 in VN."}, "notes": ["The spectrum is that of independent particles, without local fields or spin–orbit coupling. The free electrons' damping isn't calculated, but taken as 0.1 eV. The transitions between bands are smeared by 0.1 eV, and their lifetimes, which would smooth peaks and dips, are left out.", "A reflectance is a flat surface's at normal incidence, and the colour is that of its mirror reflection in daylight. They and ε are means over polarisations. The film is free-standing and has that mean ε, and the sunlight is AM1.5G. The sphere is far smaller than the wavelength, and a value for a range is a mean over photon energy. The dip is the lowest clear local minimum from 390 to 750 nm, and its place is only rough.", "The lowest plasmon is taken as the first energy at which ε₁ rises through zero with an ε₂ under 2, or under 5 if that zero is sharp. The strongest peak of energy loss can lie far higher. Over 8 eV ε₁ often grazes zero, so the plasmon can be many eV wide, and another zero could have counted. Its energy hasn't been tested against measurement."], "values": {"unscreened_plasma_energy_of_free_electrons_eV": 5.48, "least_unscreened_plasma_energy_over_polarisations_eV": 4.97, "polarisation_of_plasmon_and_onset": "across c", "lowest_plasmon_eV": 21.05, "interband_onset_eV": null, "reflectance_percent": {"450 nm": 62, "550 nm": 60, "633 nm": 58, "650 nm": 58}, "permittivity_at_633_nm": {"ε1": -3.0, "ε2": 22}, "dip_in_reflectance": {"wavelength_nm": 620, "reflectance_percent": 58}, "interband_ε2": {"0.5 eV": 62, "0.75 eV": 35, "1 eV": 26, "1.25 eV": 33, "1.5 eV": 33, "2 eV": 22, "3 eV": 12, "5 eV": 6.7}, "plasmonic_quality_−ε1/ε2_at_633_nm": 0.14, "colour_CIELAB": {"L*": 81, "a*": -1, "b*": -2, "C*": 2}, "sunlight_absorbed_by_an_opaque_piece_percent": 35, "daylight_through_a_10_nm_film_percent": 19, "width_of_hyperbolic_range_eV": 0.0, "absorption_of_a_small_sphere_in_water_um2_per_um3": {"400 to 700 nm": 14, "700 to 1350 nm": 4.7}, "mean_interband_ε2_from_800_to_2500_nm": 35}, "structure": {"cell": {"a": 3.981, "c": 7.238}, "sites": [["Pt", "1a", 0, 0, 0], ["Pt", "4i", 0, 0.5, 0.2835], ["In", "1c", 0.5, 0.5, 0], ["Ga", "1b", 0, 0, 0.5]], "relaxed_in": "r²SCAN", "starting_structure": "a calculated one from the Alexandria database"}, "ground_state": {"method": "r²SCAN", "program": "dft", "energy_above_hull_meV_per_atom": 66, "magnetic_order": "none"}, "notes_on_the_results": {"notes": ["The free electrons' plasma energy is 5.48 eV (5.7 across c and 5.0 along c). The plasmon is given for light polarised across c, where the crystal conducts best. That polarisation's ε₁ first rises through zero at 4.68 eV, but with an ε₂ of 6.5 that is too damped to count as a plasmon. The lowest zero that is sharp, or has little loss, is the plasmon at 21.05 eV.", "Up to 8 eV, the mean ε₂ of the transitions between bands has a local peak of 37 at 1.4 eV. For light polarised across c, the ε₂ of the transitions between bands is already over 1 at 0.3 eV, the lowest energy that is looked at, so no onset is given. A clear window, in which it stays under 1 just above the plasmon, is looked for only where the plasmon lies under 5 eV.", "At 633 nm, depending on the polarisation, it reflects 55% across c and 63% along c, a contrast of 7 points by the unrounded values.", "The absorption of a small sphere of it in water has no strong, clear peak between 0.5 and 5 eV, but rises to 62 μm² per μm³ by 5 eV. The sphere's plasmon needs ε₁ near −3.5 and a small ε₂.", "From 4.69 eV to 6.49 eV, ε₁ is negative for one polarisation and positive for another, and that is the widest of several such stretches. But to count as hyperbolic it has to be larger in size than ε₂ in both, and no such range is 0.05 eV wide. Within that stretch it comes nearest at 5.96 eV, where ε is −0.76 + 5.9i across c and 0.70 + 5.8i along c."]}, "run_times": {"this_property": ["r²SCAN single point with independent-particle optics (7 atoms, 512 k-points, 119 bands, k·p interpolation between the k-points): 85 s on 4 vCPUs (AMD EPYC)."]}}